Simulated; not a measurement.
{"formula": "Co2AuAl3", "space_group": "P4/mmm", "property": "orbital make-up of the electronic states", "method": {"name": "r²SCAN, with Löwdin's projections of the states", "program": "our DFT code", "known_error": "In our tests on 61 crystals, our DFT code and VASP agreed within 0.05 eV on a centre and 1 point on a share nine times in ten, but another choice of orbitals often changes a share by 10 to 60% of itself, and typically moves a centre by 0.1 eV, or by 0.3 for an early metal's d and 0.7 for a metal's p."}, "notes": ["Our DFT code projects the states on free atoms' orbitals, made orthogonal by Löwdin's method, and our own script averages over energy, so counts and shares are approximate.", "A shell's centre is the mean energy of the middle 80% of its filled states, over all its element's atoms, and its marks are the means around their 10% and 90% points. Its count includes its share of the bonds, so a formally empty shell has one too.", "Energies are from the Fermi level, and states are counted down to −12 eV, or −17 for Al 3p. A shell may have gaps between its marks, so its centre is a mean and needn't be a level. Weight in a distant band can pull a mark far out, and the centre too.", "Densities of states are of both spins, and are converged to about 5%, except beside narrow peaks and in dips. Those at the Fermi level are averaged over about 0.1 eV, so beside a steep edge they take in its tail.", "The rest of the states lies in shells that aren't named, such as most elements' outer s, or in no orbital, as between the atoms. Most metals' empty p shells aren't projected on, so their neighbours' counts and shares take in part of that weight.", "These states are calculated without spin–orbit coupling, which would split Au 5d.", "The remaining notes are on the crystal's structure and ground state.", "r²SCAN puts the magnetic metals Cr, Fe and Co too low in energy beside many of their compounds, so one that has been made can seem unstable, most of all where that element is among its competing phases.", "r²SCAN can give a metal moments that are too large, or that the real one lacks, and can choose the wrong order."], "caution": "The crystal's structure or ground state is in some doubt; see the notes after the results.", "values": {"filled_shells": {"Co 3d": {"electrons_per_atom": 8.1, "centre_eV": -2.04, "lower_mark_eV": -3.9, "upper_mark_eV": -0.9}, "Au 5d": {"electrons_per_atom": 9.6, "centre_eV": -6.14, "lower_mark_eV": -7.9, "upper_mark_eV": -3.9}, "Al 3p": {"electrons_per_atom": 2.4, "centre_eV": -4.59, "lower_mark_eV": -8.8, "upper_mark_eV": -1.2}}, "states_at_the_fermi_level_per_eV_per_atom": 0.25, "mean_states_per_eV_per_atom_in_ranges_from_the_fermi_level": {"−1.5 to 0 eV": 0.76, "−0.3 to 0 eV": 0.26, "0 to 0.3 eV": 0.23, "0 to 1.5 eV": 0.31}, "shares_at_the_fermi_level_percent": {"Co 3d": 42, "Al 3p": 33, "Au 5d": 5, "the rest": 20}, "states_at_the_fermi_level_per_eV_per_atom_of_its_element": {"Co 3d": 0.31, "Au 5d": 0.068, "Al 3p": 0.16}}, "structure": {"cell": {"a": 2.955, "c": 8.929}, "sites": [["Co", "2g", 0, 0, 0.3399], ["Au", "1a", 0, 0, 0], ["Al", "1d", 0.5, 0.5, 0.5], ["Al", "2h", 0.5, 0.5, 0.1982]], "relaxed_in": "r²SCAN", "starting_structure": "a calculated one from the Alexandria database"}, "ground_state": {"method": "r²SCAN", "program": "our DFT code", "energy_above_hull_meV_per_atom": 51, "magnetic_order": "ferromagnetic", "kind_of_order_is_decided_in_this_method": false}, "notes_on_the_results": {"notes": ["Within 1.5 eV of the Fermi level the density of states, per eV and atom and averaged over about 0.1 eV, is highest (1.35) at −1.00 eV. It stays above half of that from −2.58 to −0.78 eV, which reaches beyond those 1.5 eV. Within 1.5 eV of the Fermi level it is lowest (0.20) at +0.90 eV.", "The remaining notes are on the crystal's structure and ground state.", "The magnetic order is undecided, since the lowest states are too close to rank with confidence."]}, "run_times": {"this_property": ["Our DFT code, r²SCAN single point with density of states (6 atoms, 576 k-points, 3,872-point k-mesh for the density of states, spin-polarised): 24 s on 16 vCPUs (AMD EPYC)."]}}